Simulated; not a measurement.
{"fragment": "Mo(PF3)", "formula": "MoPF3", "face": "Mo₃Si(110)", "about": "Part of a network of reactions for the thermal atomic layer deposition of Mo3Si on itself. The slab was cut from the crystal at rev-vdW-DF2's lattice (a = 4.891 Å), and is 6.7 Å thick, with its lowest 44% of atoms held and Si outermost. In rev-vdW-DF2 it had the lowest surface energy of 15 endings of 5 low-index faces that aren't polar, each in its smallest cell, at chemical potentials midway between those of the film's equilibria with its two neighbouring solids. In rev-vdW-DF2's tests of this slab with Cl, CO and an adatom, a finer k-mesh than the energies' moved an energy of adsorption by up to 0.008 eV (0.5%), a wider cell (where the site was the same) by 0.005 eV (0.3%), and more held layers by 0.05 eV (3.1%), where the percentages are of those energies' mean size.", "method": "Plane-wave PAW DFT. rev-vdW-DF2 made the structures and vibrations, from starts that learned potentials proposed, and r²SCAN+rVV10, optB88-vdW and RPBE are single points on those structures. optB88-vdW is close kin to rev-vdW-DF2, so their agreement shows little, and RPBE has no dispersion, so it binds large fragments too weakly. A star marks what is adsorbed. Each fragment is alone in its cell on a clean face, where a film that grows is crowded and rough. Energies are electronic, with no zero-point energy unless they say so. The slab is Mo48Si24, with its lowest 32 atoms held, in a cell of 1.35 nm² by 25 Å, with a dipole correction. Its k-mesh is 2×2 shifted for structures and 3×3 shifted for energies, which are extrapolated from a Gaussian smearing of 0.2 eV. Each energy had a search for lower electronic states. rev-vdW-DF2's also tested for a magnet, and the other methods have spin only where it found one. Free molecules and solids were relaxed in rev-vdW-DF2 too, in cells and meshes of their own, and each method has one cutoff for them and the slab. Atoms count as bonded within 1.22 times the sum of their covalent radii plus 0.1 Å, and hollows of different stacking aren't told apart. Wavenumbers are with the slab held still, so by the reduced mass the stretch of a bond to one of its atoms is too low, by up to about half where that atom is much the lighter.", "search": "The learned potential PET-MAD relaxed 112 starts, which were made by docking it at random sites. It then tried 96 changes to the lowest. Another learned potential relaxed 144 more starts. DFT relaxed 5 of the proposed structures.", "known_errors": ["Against 9 binding energies of H, O and small molecules on Ru, Rh and Ir, derived from measurements, the mean absolute error was 0.33 eV (29% of the mean size) in rev-vdW-DF2, 0.49 (43%) in r²SCAN+rVV10, 0.33 (29%) in optB88-vdW and 0.29 (25%) in RPBE. In rev-vdW-DF2, all of them were too strong. RPBE's error is mostly that of NH₃ and two alkanes, which it binds too weakly or not at all. In rev-vdW-DF2, 7 differences between them of over 0.2 eV (0.61 on average) were 25% off, and 100% had the right sign. So rev-vdW-DF2 missed our pass mark (0.2 eV and 25%, with differences under 50% off and 85% right in sign). Trends between faces are barely tested. No measured case had a halogen, a precursor or a large ligand, or was on Mo or a compound.", "In all 26 whole reactions that were checked against tabulated enthalpies (of metal halides, carbonyls and RuO₄), all four methods put the way from the gaseous precursor to the film too far uphill, by a mean 1.6 to 1.9 eV a molecule (47% to 57% of the mean size). Their spread doesn't show this error, and how it's shared among the steps is unknown.", "A random 75 early fragments were searched again, about three times as hard and from another seed. In rev-vdW-DF2 that found a state over 0.1 eV lower (3% of a mean formation energy) in 6 of them, by at most 0.8 eV. The larger ones among them had had about 50 to 65 starts on PET-MAD, where later ones have 112."], "first_starts_that_became_something_else_on_PET-MAD": {"Mo(PF2)* + F*": 25, "Mo(PF2)F*": 6, "Mo(PF)* + 2 F*": 3, "Mo(PF)F* + F*": 3, "others": 4}, "formation_energy_eV": {"reaction": "Mo(solid) + 3 HF(g) + PH3(g) → Mo(PF3)* + 3 H2(g)", "rev-vdW-DF2": -1.61, "r²SCAN+rVV10": -1.75, "optB88-vdW": -1.77, "RPBE": -0.87, "range": "0.90 eV, 60% of their mean size (0.16 eV without RPBE)", "signs": "agree"}, "in_rev-vdW-DF2": {"bonded": "Mo to 3 Mo and 3 Si", "bonds_to_the_slab_Å": {"Mo1–Mo(s)": [2.37, 2.85, 2.85], "Mo1–Si(s)": [2.6, 2.7, 2.71]}, "own_bonds_Å": {"Mo1–P3": 2.39, "F2–P3": 1.58, "P3–F4": 1.58, "P3–F5": 1.59}, "bader_charge_e": 0.09, "bader_charges_e": {"Mo1": 0.3, "F2": -0.8, "P3": 2.19, "F4": -0.8, "F5": -0.79}, "work_function_eV": {"clean": 4.7, "with_it": 5.0}, "d_band_centre_of_the_bonded_atoms_when_clean_eV": -0.36, "largest_move_of_a_slab_atom_Å": 0.17, "wavenumbers_cm-1": "22 30 35 106 111 138 195 198 248 331 345 472 792 800 800", "structure_Å": "Mo1 0.00 0.00 0.88; F2 -2.31 -1.22 3.18; P3 -0.76 -1.07 2.87; F4 -0.38 -2.58 3.18; F5 -0.33 -0.45 4.27; Mo(s) -0.60 1.31 -1.59; Mo(s) 1.43 -0.13 -1.59; Mo(s) -1.07 -1.51 -0.61; Si(s) 1.42 2.01 0.06; Si(s) -2.55 0.53 0.13; Si(s) 1.34 -2.22 0.13"}, "run_times": ["a search for a fragment's poses with the learned potential PET-MAD (77 atoms): 537 s on 16 vCPUs (AMD EPYC).", "relaxations with a learned potential, and not DFT (77 atoms): 25 s on one shared H100.", "rev-vdW-DF2 relaxation of a slab, 6 runs (72 to 77 atoms): 31 to 337 s each on 16 vCPUs (AMD EPYC, Intel Xeon).", "rev-vdW-DF2 single point on a slab, with a search for lower electronic states, 3 runs (72 to 77 atoms): 15 to 404 s each on 16 vCPUs (AMD EPYC).", "r²SCAN+rVV10 single point on a slab, with a search for lower electronic states, 2 runs (72 to 77 atoms): 108 to 218 s each on 16 vCPUs (AMD EPYC).", "optB88-vdW single point on a slab, with a search for lower electronic states, 2 runs (72 to 77 atoms): 43 to 65 s each on 16 vCPUs (AMD EPYC).", "RPBE single point on a slab, with a search for lower electronic states, 2 runs (72 to 77 atoms): 35 to 52 s each on 16 vCPUs (AMD EPYC).", "rev-vdW-DF2 force constants of an adsorbate by finite differences in the DFT code (77 atoms): 671 s on 16 vCPUs (AMD EPYC)."]}